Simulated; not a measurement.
{"material": "amorphous Hf₇₀Al₂₁Ti₉ oxide", "nominal_atomic_percent": {"Al": 7.25, "Hf": 24.18, "O": 65.46, "Ti": 3.11}, "how_its_cells_were_made": "The learned potential PET-MAD-S 1.6 cooled 6 melts of about 100 atoms (starting temperature 4200 to 4400 K) at 92 to 98 K/ps, with its pressure corrected to DFT's, to 45% of their starting temperature, and then to 300 K in a few ps. VASP, in r²SCAN+rVV10 without spin, then relaxed each glass's atoms and volume at 0 K. Springs kept the hot anions from pairing. So fast a quench leaves more disorder than a real glass has, and the composition may really crystallise or unmix.", "cell": "Number 2 of 6. One cell's values scatter about the glass's.", "atoms_in_the_cell": {"Al": 6, "Hf": 24, "O": 63, "Ti": 3}, "structure": {"method": "A learned potential's quench, last relaxed in r²SCAN+rVV10 by our DFT code.", "cubic_cell_side_angstrom": 10.526, "positions_angstrom": {"Al": [[6.88, 1.67, 8.45], [1.36, 1.38, 7.43], [6.71, 1.0, 5.54], [4.24, 4.33, 4.19], [4.73, 9.64, 0.83], [3.25, 4.16, 1.56]], "Hf": [[7.22, 4.29, 0.52], [5.58, 2.12, 2.97], [4.42, 2.27, 10.04], [7.53, 5.16, 3.73], [9.28, 10.52, 0.14], [2.06, 7.15, 0.5], [10.15, 6.11, 9.13], [4.95, 7.21, 2.93], [5.38, 9.32, 8.08], [7.13, 9.68, 2.4], [2.14, 8.96, 3.24], [9.84, 7.86, 2.14], [8.97, 2.16, 2.86], [8.81, 9.49, 7.76], [4.42, 2.36, 6.66], [1.82, 0.42, 0.39], [0.3, 4.66, 3.38], [4.12, 5.66, 8.95], [1.44, 8.92, 8.33], [7.03, 8.08, 5.26], [6.75, 7.4, 10.15], [10.22, 7.04, 5.85], [1.88, 1.68, 3.92], [1.64, 4.49, 6.44]], "O": [[8.2, 0.74, 1.61], [8.25, 8.43, 3.42], [3.51, 2.89, 3.25], [5.45, 0.33, 2.02], [7.35, 8.24, 8.38], [2.17, 9.01, 10.27], [3.84, 0.46, 0.09], [6.03, 6.44, 4.42], [10.23, 9.56, 9.25], [5.92, 9.56, 10.0], [5.07, 1.39, 4.97], [1.72, 6.9, 9.0], [1.35, 7.32, 2.37], [8.3, 5.88, 9.99], [7.2, 3.12, 2.26], [0.21, 9.76, 1.45], [9.95, 7.75, 7.81], [5.13, 1.02, 8.28], [4.91, 3.33, 1.19], [1.91, 0.49, 8.8], [0.21, 8.51, 4.04], [6.55, 2.7, 9.83], [4.09, 3.57, 8.46], [3.87, 5.43, 2.87], [9.04, 3.77, 4.09], [3.57, 8.45, 1.73], [6.72, 5.74, 1.92], [5.93, 8.2, 1.43], [3.42, 9.13, 7.55], [1.49, 8.13, 6.36], [4.85, 7.52, 9.16], [8.16, 0.57, 8.9], [7.37, 1.04, 3.92], [6.87, 10.05, 6.53], [5.92, 3.86, 4.2], [3.33, 5.52, 0.23], [3.69, 4.02, 5.79], [5.91, 5.42, 9.83], [5.84, 8.95, 3.89], [8.32, 8.71, 0.79], [9.25, 3.62, 1.11], [2.7, 1.53, 6.25], [1.0, 5.84, 4.84], [0.46, 4.42, 9.71], [1.48, 4.66, 1.74], [0.0, 5.48, 7.14], [0.13, 0.1, 6.94], [1.03, 3.05, 7.56], [2.41, 0.37, 2.4], [8.33, 6.4, 5.33], [0.02, 7.07, 0.34], [6.77, 2.26, 6.79], [10.08, 0.97, 4.25], [9.02, 8.93, 5.81], [9.37, 6.0, 2.85], [1.23, 3.4, 4.8], [0.5, 2.52, 2.56], [3.23, 6.08, 7.06], [5.32, 7.93, 6.47], [1.82, 10.32, 4.76], [0.1, 1.53, 0.04], [3.44, 7.85, 4.35], [2.53, 2.7, 0.4]], "Ti": [[3.41, 7.72, 6.25], [0.52, 3.34, 0.55], [0.01, 10.04, 5.13]]}}, "density": {"method": "The volume that VASP's r²SCAN+rVV10 gave after the learned potential's quench.", "known_error": "It was 4% from the measured density (root mean square) in 45 oxide glasses and dense films.", "g_per_cm3": 7.97}, "thermal_conductivity": {"method": "Calculated by the harmonic theory of Allen and Feldman, in r²SCAN+rVV10 without spin, by our plane-wave PAW DFT code. That relaxed the cell's atoms again at its volume, to 0.003 eV/Å, and found its force constants by perturbation theory, at 500 eV and Γ. They were interpolated to 4×4×4 wavevectors, with the long-ranged forces of the Born charges. A mode's diffusivity sums its couplings to the others by the heat flux, and we gave that sum's delta function a Gaussian's standard deviation of 1.3 meV, which is four spacings of the lower half of the modes. The modes have Bose–Einstein statistics, and the structure is frozen at every temperature. Anharmonicity, the long free paths of sound waves, any electrons' heat and a film's interfaces are left out.", "known_error": "It usually reads low, and it failed its check on films. For about 55 bulk oxide glasses at room temperature, it gave a median 0.8 of the measured value, and 0.65 to 1.1 for eight in ten. About a quarter of those were measured as diffusivities, which we multiplied by our own heat capacities. For 19 oxide and nitride films the median was 0.8 too, but that range was 0.5 to 1.6, and it predicted the changes between one laboratory's films no better than assuming none. In–Zn and In–Ga–Zn oxides read 0.45 to 0.75, and no oxide of Hf or Zr could be checked. Other temperatures are nearly unchecked, and the cold values can be much lower still, as Si₃N₄'s was at 100 K.", "at_300_k_w_per_m_k": 0.786, "along_x_y_and_z_at_300_k_w_per_m_k": [0.763, 0.78, 0.814], "by_temperature_w_per_m_k": {"100 K": 0.347, "150 K": 0.501, "200 K": 0.625, "250 K": 0.718, "300 K": 0.786, "400 K": 0.872, "500 K": 0.921, "600 K": 0.951}}, "dielectric_response": {"method": "Perturbation theory in r²SCAN+rVV10 by our DFT code, on a shifted 2×2×2 mesh, with the ions' part from the harmonic modes at Γ. One soft mode can dominate that part in a cell.", "known_error": "These weren't themselves checked against measurements. In 356 oxide cells both constants were a median 2% above those of a method in VASP, whose static constant erred by about 25% against measured oxides. That one was 1.6 to 1.8 times too high for five of nine films with much La or Zr, and only 0.4 to 0.6 of the four highest measured constants, those of Nb₂O₅, SrTa₂O₆, LaLuO₃ and a bismuth borate.", "electronic_dielectric_constant": 4.16, "static_dielectric_constant": 18.0, "mean_born_charges_e": {"Al": 2.96, "Hf": 4.92, "O": -2.38, "Ti": 4.7}}, "run_times": ["r²SCAN+rVV10 relaxation, perturbation theory with a field and Allen–Feldman sums in our DFT code (96 atoms): 628 s on 16 vCPUs (AMD EPYC)."]}